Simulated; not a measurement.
{"formula": "Mg3BN3", "space_group": "P6_3/mmc", "property": "a calculation that gave no result", "of": {"calculation": "a search for hops in a learned potential", "settings": {"ion": "Mg", "by": "interstitial"}}, "method": {"name": "a search for hops in a learned potential, for the crystal as relaxed in r²SCAN", "program": "UPET 0.3.1, and the DFT code"}, "notes": ["The remaining notes are on the crystal's structure and ground state.", "The gap in r²SCAN is typically 20 to 30% too narrow, by our tests."], "caution": "The crystal's structure or ground state is in some doubt; see the notes after the results.", "structure": {"cell": {"a": 3.535, "c": 16.006}, "sites": [["Mg", "2b", 0, 0, 0.25], ["Mg", "4f", "1/3", "2/3", 0.1227], ["B", "2a", 0, 0, 0], ["N", "2c", "1/3", "2/3", 0.25], ["N", "4e", 0, 0, 0.0837]], "relaxed_in": "r²SCAN", "starting_structure": "a measured one from the Crystallography Open Database"}, "ground_state": {"method": "r²SCAN", "program": "dft", "energy_above_hull_meV_per_atom": 16, "magnetic_order": "none"}, "notes_on_the_results": {"notes": ["No barrier is given for interstitial Mg, since the search in the learned potential failed to reach the saddle of a hop that may decide the barrier, and a second search, in PET-OMat, gave no sound path either. So DFT had no sound path to calculate. The search ran in the learned potential PET-MAD, in a supercell of 126 atoms that repeats every 10.6 Å, with the crystal's lattice held. The interstitial and its saddles were then relaxed again in a cell of 252 atoms (10.6 Å), whose energies are given. The potential has no notion of charge. In PET-MAD the perfect supercell is slightly unstable: relaxed from small random shifts, its atoms end up to 0.16 Å from their sites, and its energy falls by 0.2 meV per atom, or 0.03 eV in all. The hops are those of the distorted supercell, with one of each kind standing for the rest. The interstitial is at (0.67, 0.33, 0.20), with 3 N at 2.09 Å and 6 Mg at 2.50 to 2.56 Å. Energies are counted from the interstitial's lowest form. The lowest hops are one in which 2 atoms move, but not in step, by 4.17 and 2.22 Å, with its saddle at 0.71 eV; one in which 2 atoms move together, by 2.23 and 2.22 Å, at 0.73 eV; one of 3.53 Å along a, at 0.73 eV; one in which 2 atoms move together, by 5.48 and 2.22 Å, at 0.74 eV; one in which 2 atoms move, but not in step, by 5.46 and 2.22 Å, at 0.76 eV. Of 20 candidate hops, 13 were followed to a saddle. As the potential relaxes them, without DFT, the hops that it followed to a saddle cross the crystal in the ab plane at 0.71 eV, which is at best an upper limit. That figure doesn't count as a value. Halfway along, and roughly relaxed by the potential in the smaller cell, one hop whose saddle wasn't reached lies at 0.54 eV. The search broke down there, so that is no result. Its band had its highest image at 3.36 eV when given up, which is no result either. The search was then repeated with PET-OMat as the potential. As the potential relaxes them, without DFT, the hops that it followed to a saddle cross the crystal in the ab plane at 0.72 eV, which is at best an upper limit. That figure doesn't count as a value. Halfway along, and roughly relaxed by the potential in the smaller cell, one hop whose saddle wasn't reached lies at 0.65 eV. The search broke down there, so that is no result. Every barrier, place, length and energy here, but the perfect crystal's, comes from structures that the learned potential relaxed and DFT didn't. Fixed settings of the search for hops, unless a run says otherwise: BFGS relaxes the defect's forms to 0.015 eV/Å or for 150 steps, whichever comes first. Each hop is first relaxed halfway along, in up to 5 of the roomiest ways past the atoms in between. Only hops that may bear on a barrier, and a few more, get a band, by one of those ways. Another way gets one only if its middle lies below that band's top, so a lower way can be missed. A band starts with 5 to 9 images between its ends, and has springs of 1 eV/Å² and the improved tangent. FIRE moves it to 0.3 eV/Å or for 25 steps, and then, with its top image climbing and looser limits for the others, to 0.04 eV/Å or for 80 steps. A band that passes a resting place is split there. A top image that hasn't settled is then moved on its own, by BFGS. A hop is given up if its ends relax to other places, if over 0.12 eV/Å is left on its top image, or if an atom jumps over 2.2 Å between images. In a larger cell BFGS relaxes each form and saddle to 0.01 eV/Å or for 110 steps, with a saddle kept from moving along its band. Any band still running 120 minutes into the search is stopped, and so is any relaxation at 180 minutes. Within one search, any second potential only recalculates the energies, with no atom moved, and its figures aren't given here.", "The remaining notes are on the crystal's structure and ground state.", "Only estimates put some other structures of this formula higher, so one may still be lower. They rest partly on a stored DFT result in the DFT code's r²SCAN+rVV10, shifted by a fit to the scale of the DFT code's r²SCAN, and partly on a structure that a learned potential relaxed, and DFT didn't."]}, "run_times": {"this_calculation": ["The learned potential PET-MAD, relaxations and nudged elastic bands for an interstitial's hops, then single points of the smaller cell in PET-OMat (127 atoms, at least 13 paths, minima and saddles relaxed again with 253 atoms): 2.1 h on 16 vCPUs (Intel Xeon).", "The learned potential PET-OMat, relaxations and nudged elastic bands for an interstitial's hops, then single points of the smaller cell in PET-MAD (127 atoms, at least 12 paths, minima and saddles relaxed again with 253 atoms): 2.1 h on 16 vCPUs (Intel Xeon).", "Together these used 67 vCPU-hours."]}}